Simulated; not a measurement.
{"formula": "La2PdPt4Al3", "space_group": "P-4m2", "property": "orbital make-up of the electronic states", "method": {"name": "r²SCAN, with Löwdin's projections of the states", "program": "our DFT code", "known_error": "In our tests on 61 crystals, our DFT code and VASP agreed within 0.05 eV on a centre and 1 point on a share nine times in ten, but another choice of orbitals often changes a share by 10 to 60% of itself, and typically moves a centre by 0.1 eV, or by 0.3 for an early metal's d and 0.7 for a metal's p."}, "notes": ["Our DFT code projects the states on free atoms' orbitals, made orthogonal by Löwdin's method, and our own script averages over energy, so counts and shares are approximate.", "A shell's centre is the mean energy of the middle 80% of its filled states, over all its element's atoms, and its marks are the means around their 10% and 90% points. Its count includes its share of the bonds, so a formally empty shell has one too.", "Energies are from the Fermi level, and states are counted down to −12 eV, or −17 for La 5d and Al 3p. A shell may have gaps between its marks, so its centre is a mean and needn't be a level. Weight in a distant band can pull a mark far out, and the centre too.", "Densities of states are of both spins, and are converged to about 5%, except beside narrow peaks and in dips. Those at the Fermi level are averaged over about 0.1 eV, so beside a steep edge they take in its tail.", "The rest of the states lies in shells that aren't named, such as most elements' outer s, or in no orbital, as between the atoms. Most metals' empty p shells aren't projected on, so their neighbours' counts and shares take in part of that weight.", "The d shell of La is wide enough to take in part of the neighbours' states, so its weight in the filled states and at the Fermi level can be too high.", "The f shell of La is empty in the free atom, so its count is mixed in from other states, and its weight in the filled states and at the Fermi level depends much on the projection.", "These states are calculated without spin–orbit coupling, which would split Pt 5d."], "structure": {"cell": {"a": 4.15, "c": 11.263}, "sites": [["La", "2g", 0, 0.5, 0.2416], ["Pd", "1a", 0, 0, 0], ["Pt", "1c", 0.5, 0.5, 0.5], ["Pt", "1d", 0, 0, 0.5], ["Pt", "2g", 0, 0.5, 0.8451], ["Al", "1b", 0.5, 0.5, 0], ["Al", "2g", 0, 0.5, 0.6237]], "relaxed_in": "r²SCAN", "starting_structure": "a calculated one from the Alexandria database"}, "values": {"filled_shells": {"La 5d": {"electrons_per_atom": 2.1, "centre_eV": -2.91, "lower_mark_eV": -6.2, "upper_mark_eV": -0.3}, "La 4f": {"electrons_per_atom": 0.2, "centre_eV": -2.29, "lower_mark_eV": -4.6, "upper_mark_eV": -0.2}, "Pd 4d": {"electrons_per_atom": 9.3, "centre_eV": -2.9, "lower_mark_eV": -4.7, "upper_mark_eV": -1.3}, "Pt 5d": {"electrons_per_atom": 9.0, "centre_eV": -3.81, "lower_mark_eV": -5.4, "upper_mark_eV": -2.1}, "Al 3p": {"electrons_per_atom": 2.1, "centre_eV": -3.4, "lower_mark_eV": -6.3, "upper_mark_eV": -0.5}}, "states_at_the_fermi_level_per_eV_per_atom": 0.4, "mean_states_per_eV_per_atom_in_ranges_from_the_fermi_level": {"−1.5 to 0 eV": 0.46, "−0.3 to 0 eV": 0.5, "0 to 0.3 eV": 0.42, "0 to 1.5 eV": 0.56}, "shares_at_the_fermi_level_percent": {"Al 3p": 28, "La 5d": 26, "Pt 5d": 18, "Pd 4d": 5, "La 4f": 4, "the rest": 20}, "states_at_the_fermi_level_per_eV_per_atom_of_its_element": {"La 5d": 0.51, "La 4f": 0.072, "Pd 4d": 0.2, "Pt 5d": 0.18, "Al 3p": 0.37}}, "ground_state": {"method": "r²SCAN", "program": "our DFT code", "energy_above_hull_meV_per_atom": 81, "magnetic_order": "none"}, "notes_on_the_results": {"notes": ["Within 1.5 eV of the Fermi level the density of states, per eV and atom and averaged over about 0.1 eV, is highest (0.76) at +0.95 eV. Within 1.5 eV of the Fermi level it is lowest (0.30) at −0.85 eV."]}, "run_times": {"this_property": ["Our DFT code, r²SCAN single point with density of states (10 atoms, 324 k-points, 1,536-point k-mesh for the density of states): 35 s on 16 vCPUs (AMD EPYC)."]}}